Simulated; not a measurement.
{"formula": "Ni2TaAl", "space_group": "Fm-3m", "property": "optical response and colour of a metal", "method": {"name": "r²SCAN", "program": "dft", "known_error": "In our tests on 21 metals, its reflectance near 633 nm missed the measured one by 4 percentage points in the median, but by 19 to 28 in copper, TiN and AuAl₂, and in an earlier test by 38 in VN."}, "notes": ["The spectrum is that of independent particles, without local fields or spin–orbit coupling. The free electrons' damping isn't calculated, but taken as 0.1 eV. The transitions between bands are smeared by 0.1 eV, and their lifetimes, which would smooth peaks and dips, are left out.", "A reflectance is a flat surface's at normal incidence, and the colour is that of its mirror reflection in daylight. They and ε are means over polarisations. The film is free-standing and has that mean ε, and the sunlight is AM1.5G. The sphere is far smaller than the wavelength, and a value for a range is a mean over photon energy. The dip is the lowest clear local minimum from 390 to 750 nm, and its place is only rough.", "The lowest plasmon is taken as the first energy at which ε₁ rises through zero with an ε₂ under 2, or under 5 if that zero is sharp. The strongest peak of energy loss can lie far higher. Over 8 eV ε₁ often grazes zero, so the plasmon can be many eV wide, and another zero could have counted. Its energy hasn't been tested against measurement.", "The remaining notes are on the crystal's structure and ground state.", "A real form can lie above another if it is made at high pressure or temperature. DFT can also misrank two forms, as r²SCAN puts rutile above anatase, and hcp Co above bcc."], "structure": {"cell": {"a": 5.935}, "sites": [["Ni", "8c", 0.25, 0.25, 0.25], ["Ta", "4a", 0, 0, 0], ["Al", "4b", 0.5, 0.5, 0.5]], "relaxed_in": "r²SCAN", "starting_structure": "a calculated one from the Materials Project"}, "values": {"unscreened_plasma_energy_of_free_electrons_eV": 4.2, "lowest_plasmon_eV": 16.69, "interband_onset_eV": null, "reflectance_percent": {"450 nm": 41, "550 nm": 48, "633 nm": 41, "650 nm": 39}, "permittivity_at_633_nm": {"ε1": 12, "ε2": 12}, "dip_in_reflectance": {"wavelength_nm": 720, "reflectance_percent": 37}, "interband_ε2": {"0.5 eV": 31, "0.75 eV": 34, "1 eV": 29, "1.25 eV": 22, "1.5 eV": 12, "2 eV": 13, "3 eV": 14, "5 eV": 10}, "colour_CIELAB": {"L*": 73, "a*": -6, "b*": 4, "C*": 7}, "sunlight_absorbed_by_an_opaque_piece_percent": 50, "daylight_through_a_10_nm_film_percent": 25, "absorption_of_a_small_sphere_in_water_um2_per_um3": {"400 to 700 nm": 9.9, "700 to 1350 nm": 7.6}, "mean_interband_ε2_from_800_to_2500_nm": 26}, "ground_state": {"method": "r²SCAN", "program": "dft", "energy_above_hull_meV_per_atom": 13, "magnetic_order": "none"}, "notes_on_the_results": {"notes": ["The mean ε₁ first rises through zero at 1.51 eV, but with an ε₂ of 12 that is too damped to count as a plasmon. The lowest zero that is sharp, or has little loss, is the plasmon at 16.69 eV.", "Up to 8 eV, the mean ε₂ of the transitions between bands has local peaks of 35 at 0.7 eV, 18 at 2.3 eV and 23 at 3.9 eV. It is already over 1 at 0.3 eV, the lowest energy that is looked at, so no onset is given. A clear window, in which it stays under 1 just above the plasmon, is looked for only where the plasmon lies under 5 eV.", "Between 0.5 and 5 eV, a small sphere of it in water absorbs with its most prominent peak at 1.52 eV, where its cross-section for each volume is 12 μm² per μm³ and ε is 0.40 + 12i. By 5 eV that cross-section has risen further, to 51. The sphere's plasmon needs ε₁ near −3.5 and a small ε₂.", "The remaining notes are on the crystal's structure and ground state.", "The crystal lies 13 meV per atom above another structure of this formula, one from Alexandria in space group P6_3/mmc."]}, "run_times": {"this_property": ["r²SCAN single point with independent-particle optics (4 atoms, 11×11×11 k-mesh, 33 empty bands): 40 s on 4 vCPUs (AMD EPYC)."]}}